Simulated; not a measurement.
{"series": "Selective deposition: WF₆ [tungsten hexafluoride], with no inhibitor, on two surfaces. The first is bare W(110), and the second is each member in turn", "what_changes": "the second surface", "about": "These values are gathered from the members' own records, and the series may have further members that aren't given here. A pair of members is compared in the methods that have both. The methods disagree on it if two put it in opposite orders, each by more than any stated margin, and it's otherwise too close to tell if one is within that margin. Signs are counted likewise. A percentage is null where the mean size is within the margin. Agreement between methods doesn't show that they're right.", "quantities": [{"quantity": "log₁₀ of the precursor's uptake on the first surface over that on the second, at 250 °C", "methods_and_checks": ["Plane-wave PAW DFT, on periodic slabs. Learned potentials quenched any glass and proposed the poses and paths, and r²SCAN+rVV10 refined the lowest, so it gives the structures, bond lengths and charges. The other functionals' energies are single points on those structures, with hybrids only where the slab has a gap. A lower pose or path may exist, and only a few sorts of first reaction were searched. Rates are by transition-state theory, with the precursor at 10 Pa, and some vibrations only estimated. They can't exceed the collisions, so methods that reach that limit agree whatever their barriers. The precursor's uptake is how often an empty site gains it for at least a second. Where the bound molecule stays that long, every collision is assumed to count, less any that a calculated saddle before that state turns back. Otherwise it's the collisions times the chance of its likeliest reaction that leaves its central atom there. It has a range where a product can fall back or carry that atom off, or where the whole molecule, if it ignored its neighbours, would fill most sites but leaves within a second, as the further step that uses that state up takes a second or no time. Where r²SCAN+rVV10 has a by-product leave within that second, its calculated exit is the further step, and gives no range. A method that gives a member such a range has no value for it, so the tallies leave it out, and can overstate the agreement. An H that splits off on a metal is assumed not to return. rev-vdW-DF2 and optB88-vdW are close kin, so their agreement shows little. A star marks what is bound to the surface, and ·H a molecule or ligand that has taken up a hydrogen. This method's transition states missed our check against measurements: r²SCAN+rVV10 put 18 of 19, mostly of small molecules on silicon and metals, lower against the gas than experiments do, and was off by 0.38 eV on average (76% of their mean size, or 3.7 decades in a rate at 250 °C), and rev-vdW-DF2 by 0.30 eV (59%). A second check judged r²SCAN+rVV10's mean errors by pass marks that we fixed beforehand. Its measurements are mostly of small molecules, and its desorptions mostly of weakly bound ones, near 200 K. The 55 free-energy barriers to desorption from metals were 22% off, mostly too high, which passes, but is no better than guessing one value for all (rev-vdW-DF2 was 30% off, mostly too low, and misses). Without Au and Ag r²SCAN+rVV10's error is 32%, which would miss. The 31 on bare oxides and graphite were 18% off, which passes (rev-vdW-DF2 was 29% off, and misses). The 20 prefactors of desorption were 1.5 decades off, mostly too high, which only just passes, but is no better than guessing one value for all. The 16 free-energy barriers to a first reaction on metals were 26% off, mostly too low, which misses (rev-vdW-DF2 was 26% off, mostly too low, and misses). The 14 free-energy barriers to a layer's decomposition on metals were 51% off, mostly too high, which misses, and is no better than guessing one value for all (rev-vdW-DF2 was 50% off, and misses). The worst was four times too high, in a perfect layer that left its fragments no free site, and 3 more layers gave no value. The 10 chances that a precursor reacts at a collision were 4.2 decades off, too high in 8, which misses, and is no better than guessing one value for all (rev-vdW-DF2 was 4.0 decades off, too high in 8, and misses). About half of those references are our estimates from the dose that saturates a face, whereas the calculation is for its best site. The 12 chances that H₂ or CH₄ reacts at a collision with a metal were 1.6 decades off, too high in 12, which passes (rev-vdW-DF2 was 1.0 decades off, too high in 10, and passes). The 43 full layers' densities were 27% off, which misses. On metals the outcome was right for 42 of 43 molecules that react on heating, and 18 of 27 that leave whole, which misses. Another 5 of its slowest cases hadn't ended. No rate was checked for a precursor of Mo, Ru or Hf, on a native oxide, or for any precursor on a layer. Such calculations failed our test of whether they predict a measured selectivity. A kinetic rule, which we fixed beforehand, turned their energies into a call of growth on one surface, on the other, or with no selectivity. It was right for 22 of 50 published cases (44%), where always saying “no selectivity” is right for 25. Of the 25 selective cases it got 6 and had 3 backwards, and it called 9 of the other 25 selective. Where all the functionals agreed it was right for 19 of 38. On 24 further cases it got 11, as does that same guess. This tests the slabs, the energies and that rule together, and says nothing of any one energy's accuracy. The simpler comparisons of rates that are given here weren't tested themselves, and neither they nor the methods' agreement should be read as a forecast of whether or where a film grows. Each surface is one small, ideal patch, which is taken to stay as it is. A rate is that of the most reactive site that was found, however scarce, so a face with few such sites can seem as reactive as one with many. Steps, grain boundaries, dirt, later reactions, the precursor's decomposition in the gas and the growth of nuclei are left out, so a ratio of first steps' rates isn't a film's selectivity."], "members": [{"member": "amorphous SiO₂ with 4.1 OH per nm²", "note": "By r²SCAN+rVV10, on W(110) the precursor binds by 2.2 eV and stays, and is assumed to be taken up at every collision, which is an upper limit, as any barrier on its way in is left out. On SiO₂ the precursor is taken up by reacting (O–H* + WF₆ → O–WF₅* + HF), at about 10^-1 s⁻¹. Its calculated uptake is at least tenfold faster on W(110) by all 3 methods. Its binding on W(110) has these doubts. The search for poses also met a reacted state (WF₆ → WF₄* + F* + F*) at about -4.1 eV in r²SCAN+rVV10, below the bound molecule and every product on the surface that is given. No path to it is given, so the molecule may be held more firmly than these values and rates suggest.", "r²SCAN+rVV10": 4.8, "rev-vdW-DF2": 7.2, "optB88-vdW": 6.3}, {"member": "amorphous Si₃N₄ with 4.3 NH₂ and 4.3 NH per nm²", "note": "By r²SCAN+rVV10, on W(110) the precursor binds by 2.2 eV and stays, and is assumed to be taken up at every collision, which is an upper limit, as any barrier on its way in is left out. On Si₃N₄ the precursor is taken up by reacting (N–H* + WF₆ → N–WF₅* + HF), at about 10^4 s⁻¹. Its calculated uptake is within tenfold on the two by all 3 methods. It's over 1 s⁻¹ on both by all 3 methods. Its binding on W(110) has these doubts. The search for poses also met a reacted state (WF₆ → WF₄* + F* + F*) at about -4.1 eV in r²SCAN+rVV10, below the bound molecule and every product on the surface that is given. No path to it is given, so the molecule may be held more firmly than these values and rates suggest. Its binding on Si₃N₄ has these doubts. The bound molecule has a bond far longer than in the gas (W–F, by 23%), so it's only loosely called whole. Its reaction on Si₃N₄ has these doubts. Its saddle is very loose, or another motion's.", "r²SCAN+rVV10": 0.2, "rev-vdW-DF2": 0.7, "optB88-vdW": 0.0}, {"member": "methylated amorphous SiO₂ (a model of SiOCH), with 2.8 Si–CH₃ and 1.4 OH per nm²", "note": "By r²SCAN+rVV10, on W(110) the precursor binds by 2.2 eV and stays, and is assumed to be taken up at every collision, which is an upper limit, as any barrier on its way in is left out. On SiOCH the precursor is taken up by reacting (O–H* + WF₆ → O–WF₅* + HF), at about 10^-4 s⁻¹. Its calculated uptake is at least tenfold faster on W(110) by all 3 methods. Its binding on W(110) has these doubts. The search for poses also met a reacted state (WF₆ → WF₄* + F* + F*) at about -4.1 eV in r²SCAN+rVV10, below the bound molecule and every product on the surface that is given. No path to it is given, so the molecule may be held more firmly than these values and rates suggest.", "r²SCAN+rVV10": 7.7, "rev-vdW-DF2": 9.8, "optB88-vdW": 8.3}]}, {"quantity": "the precursor's binding energy on the first clean surface less that on the second, in eV, which is negative where the first binds it more strongly", "methods_and_checks": ["Plane-wave PAW DFT, on periodic slabs. Learned potentials quenched any glass and proposed the poses and paths, and r²SCAN+rVV10 refined the lowest, so it gives the structures, bond lengths and charges. The other functionals' energies are single points on those structures, with hybrids only where the slab has a gap. A lower pose or path may exist, and only a few sorts of first reaction were searched. This method's transition states missed our check against measurements: r²SCAN+rVV10 put 18 of 19, mostly of small molecules on silicon and metals, lower against the gas than experiments do, and was off by 0.38 eV on average (76% of their mean size, or 3.7 decades in a rate at 250 °C), and rev-vdW-DF2 by 0.30 eV (59%). A second check judged r²SCAN+rVV10's mean errors by pass marks that we fixed beforehand. Its measurements are mostly of small molecules, and its desorptions mostly of weakly bound ones, near 200 K. The 55 free-energy barriers to desorption from metals were 22% off, mostly too high, which passes, but is no better than guessing one value for all (rev-vdW-DF2 was 30% off, mostly too low, and misses). Without Au and Ag r²SCAN+rVV10's error is 32%, which would miss. The 31 on bare oxides and graphite were 18% off, which passes (rev-vdW-DF2 was 29% off, and misses). The 20 prefactors of desorption were 1.5 decades off, mostly too high, which only just passes, but is no better than guessing one value for all. The 16 free-energy barriers to a first reaction on metals were 26% off, mostly too low, which misses (rev-vdW-DF2 was 26% off, mostly too low, and misses). The 14 free-energy barriers to a layer's decomposition on metals were 51% off, mostly too high, which misses, and is no better than guessing one value for all (rev-vdW-DF2 was 50% off, and misses). The worst was four times too high, in a perfect layer that left its fragments no free site, and 3 more layers gave no value. The 10 chances that a precursor reacts at a collision were 4.2 decades off, too high in 8, which misses, and is no better than guessing one value for all (rev-vdW-DF2 was 4.0 decades off, too high in 8, and misses). About half of those references are our estimates from the dose that saturates a face, whereas the calculation is for its best site. The 12 chances that H₂ or CH₄ reacts at a collision with a metal were 1.6 decades off, too high in 12, which passes (rev-vdW-DF2 was 1.0 decades off, too high in 10, and passes). The 43 full layers' densities were 27% off, which misses. On metals the outcome was right for 42 of 43 molecules that react on heating, and 18 of 27 that leave whole, which misses. Another 5 of its slowest cases hadn't ended. No rate was checked for a precursor of Mo, Ru or Hf, on a native oxide, or for any precursor on a layer. These are calculated steps on ideal slabs, and no forecast of whether or where a film grows, even where the methods agree. A rule that we built on such steps called 22 of 50 published cases of selective deposition rightly (44%), where always saying “no selectivity” gets 25."], "members": [{"member": "amorphous SiO₂ with 4.1 OH per nm²", "note": "Its binding on W(110) has these doubts. The search for poses also met a reacted state (WF₆ → WF₄* + F* + F*) at about -4.1 eV in r²SCAN+rVV10, below the bound molecule and every product on the surface that is given. No path to it is given, so the molecule may be held more firmly than these values and rates suggest.", "r²SCAN+rVV10": -1.62, "rev-vdW-DF2": -1.22, "optB88-vdW": -1.09}, {"member": "amorphous Si₃N₄ with 4.3 NH₂ and 4.3 NH per nm²", "note": "Its binding on W(110) has these doubts. The search for poses also met a reacted state (WF₆ → WF₄* + F* + F*) at about -4.1 eV in r²SCAN+rVV10, below the bound molecule and every product on the surface that is given. No path to it is given, so the molecule may be held more firmly than these values and rates suggest. Its binding on Si₃N₄ has these doubts. The bound molecule has a bond far longer than in the gas (W–F, by 23%), so it's only loosely called whole.", "r²SCAN+rVV10": -0.82, "rev-vdW-DF2": -0.61, "optB88-vdW": -0.54}, {"member": "methylated amorphous SiO₂ (a model of SiOCH), with 2.8 Si–CH₃ and 1.4 OH per nm²", "note": "Its binding on W(110) has these doubts. The search for poses also met a reacted state (WF₆ → WF₄* + F* + F*) at about -4.1 eV in r²SCAN+rVV10, below the bound molecule and every product on the surface that is given. No path to it is given, so the molecule may be held more firmly than these values and rates suggest.", "r²SCAN+rVV10": -1.67, "rev-vdW-DF2": -1.28, "optB88-vdW": -1.13}]}]}